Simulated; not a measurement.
{"formula": "Cs3Tl3VI8", "space_group": "R-3m", "property": "magnetic ground state among collinear orders", "method": {"name": "r²SCAN+U+rVV10 (U = 1 eV on V)", "program": "dft", "known_error": "On oxides and halides with a U in our tests, it told rightly whether a magnet has a net moment or is an antiferromagnet in 158 of 184, missed measured ordered moments by 0.3 μB on average, and gave an order to 10 of 11 that really have none. Its competing phases and elements may have used any of our builds. Put on one zero, their energies agreed within 0.13 meV per atom in nine of ten, but about one magnetic run in fifty ended in another state."}, "notes": ["The moments are spins alone, and a site's is that within a sphere whose radius is about 0.4 of its atom's shortest bond.", "The values with spin–orbit coupling rest on a further run, with no atom moved and the spins started along c. All the others leave it out.", "In our tests on five chlorides and bromides, the gap in r²SCAN with a U was up to 1.5 eV too narrow.", "With spin–orbit coupling a gap in r²SCAN+U+rVV10 is usually too narrow, so it needn't be nearer the real one than the gap without."], "caution": "Some of these results are doubtful; see the notes after them.", "values": {"magnetic_order": "antiferromagnetic", "kind_of_order_is_decided_in_this_method": false, "net_moment_μB_per_formula_unit": 0.0, "site_moments_μB": {"V": [2.74, -2.74]}, "with_spin_orbit": {"sizes_of_spin_moments_μB": {"V": 2.74}}, "without_it_on_the_same_k_points": {"sizes_of_spin_moments_μB": {"V": 2.74}}, "list_of_orders": [{"order": "the ground state's order (spins opposed in all of the V–V pairs at 9.87 Å)", "energy_meV_per_magnetic_atom": -0.9}, {"order": "spins opposed in 2/3 of the V–V pairs at 9.87 Å", "energy_meV_per_magnetic_atom": -0.7}, {"order": "spins opposed in 1/3 of the V–V pairs at 9.87 Å", "energy_meV_per_magnetic_atom": -0.4}, {"order": "parallel spins", "energy_meV_per_magnetic_atom": 0}]}, "structure": {"cell": {"a": 10.486, "c": 23.402}, "sites": [["Cs", "9d", 0.5, 0, 0.5], ["Tl", "9e", 0.5, 0, 0], ["V", "3b", 0, 0, 0.5], ["I", "6c", 0, 0, 0.2593], ["I", "18h", 0.1312, 0.8688, 0.5731]], "relaxed_in": "r²SCAN+U+rVV10 (U = 1 eV on V)", "starting_structure": "a calculated one from the Alexandria database"}, "ground_state": {"method": "r²SCAN+U+rVV10", "program": "dft", "energy_above_hull_meV_per_atom": 82}, "notes_on_the_results": {"notes": ["By their coarse meshes of k-points, the list's energies can be several meV off.", "The magnetic order is undecided, since the lowest states are too close to rank with confidence. One of them has a net moment of 3.0 μB per formula unit, and the values are for another. Spins are opposed in all of the V–V pairs at 9.87 Å and in none at 10.49 Å. The spins form alternating (001) layers, 7.8 Å apart. With its spins parallel, the net moment is 3.00 μB per formula unit, which counts the spin outside the spheres too. The spins lie 9.9 Å or more apart and hardly couple, so they would be paramagnetic at all but the lowest temperatures.", "This is the lowest state found from five collinear starts. The list's distances and energies, per V, are from rougher runs with fewer k-points, on the structure relaxed from parallel spins. With the full k-points, and relaxed only where that promised a gain, this state lies 0.5 meV per V below parallel spins. Relaxing this order promised next to no gain, so its structure is the one to which the parallel start relaxed. The gap depends on the order: in r²SCAN+U+rVV10 and on the same k-points, another state, with a net moment of 3.0 μB per formula unit, has a gap that is 0.18 eV narrower. The list leaves out the state without moments, which lies at +3038.", "The ground state's band edges weren't searched for again with spin–orbit coupling, so its gap with that may be too wide."]}}